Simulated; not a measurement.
{"formula": "Sr2ZrO4", "space_group": "Pbam", "property": "band gap", "method": {"name": "HSE06, without phonons or spin–orbit coupling, but for the values that name the coupling", "program": "dft"}, "caution": "The crystal's structure or ground state is in some doubt; see the notes after the results.", "values": {"band_gap_eV": 5.11, "gap_type": "direct", "valence_top_at": "Γ", "conduction_bottom_at": "Γ", "least_direct_gap_eV": 5.11, "band_gap_with_spin_orbit_eV": 5.11}, "structure": {"cell": {"a": 6.053, "b": 10.25, "c": 3.381}, "sites": [["Sr", "4g", 0.0669, 0.3203, 0], ["Zr", "2b", 0, 0, 0.5], ["O", "4g", 0.2144, 0.0459, 0], ["O", "4h", 0.1324, 0.8139, 0.5]], "relaxed_in": "r²SCAN", "starting_structure": "a calculated one from the Open Quantum Materials Database"}, "ground_state": {"method": "r²SCAN", "program": "dft", "energy_above_hull_meV_per_atom": 30, "band_gap_eV": 4.07, "magnetic_order": "none"}, "notes_on_the_results": {"notes": ["Spin–orbit coupling doesn't change the gap in r²SCAN on this structure, and so is taken not to change HSE06's.", "The remaining notes are on the crystal's structure and ground state.", "Another structure of this formula, one built by analogy in space group P4_2/ncm, lies 15 meV per atom below the crystal."], "on_the_method": {"known_error": "In our tests on crystals other than halides to which it gave 4 to 6 eV, HSE06 missed 14 measured band gaps by 0.4 eV on average, nearly always too narrow, and 28 edges of absorption by as much, either way."}}, "run_times": {"this_property": ["HSE06 single point with band energies (14 atoms, 30 k-points, bands at 3 k-points): 54 s on 16 vCPUs (AMD EPYC).", "r²SCAN+SOC single point with band energies (14 atoms, 48 k-points, with a search for the band edges): 2.3 min on 16 vCPUs (Intel Xeon).", "Together these used 51 vCPU-minutes.", "Of these, the runs added for a study of the band edges with spin–orbit coupling used 36 vCPU-minutes."]}}